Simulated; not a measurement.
{"formula": "Ta4Ru5Zn", "space_group": "P4/mmm", "property": "relaxed structure and formation energy", "method": {"name": "r²SCAN", "program": "dft", "known_error": "On alloys and other crystals with few anions or none in our tests, it missed measured formation enthalpies by 0.05 eV per atom and volumes by 1.5% on average. Its competing phases and elements may have used any of our builds. Put on one zero, their energies agreed within 0.13 meV per atom in nine of ten, but about one magnetic run in fifty ended in another state."}, "notes": ["A learned potential took the relaxation's first steps, and DFT finished it. No distortion of lower symmetry was looked for, except any that an order of spins or orbitals brings, so the crystal may be unstable against one.", "The values with spin–orbit coupling rest on a further run, with no atom moved and the spins started along c. All the others leave it out.", "The hull is built from a list of measured and predicted phases of these elements, in the same method. Most of those were relaxed by a learned potential and then loosely by DFT, which in a few left the potential's cell as it was.", "In our tests the cohesive energies of 22 transition metals missed by 0.4 eV per atom on average, and a compound carries its elements' errors in proportion.", "The states at the Fermi level are averaged over about 0.1 eV.", "A label such as Ta1 counts that element's sites, in the structure's order.", "The formation energy is relative to bcc Ta, hcp Ru and hcp Zn.", "Our list of phases has no other structure of this formula, so none was compared.", "The magnetic orders were compared without spin–orbit coupling, which is strong on Ru, and can change which is lowest."], "caution": "Some of these results are doubtful; see the notes after them.", "values": {"formation_energy_eV_per_atom": -0.411, "energy_above_hull_meV_per_atom": 46, "cohesive_energy_eV_per_atom": 6.89, "band_gap_eV": 0.0, "states_at_fermi_level_per_eV_per_atom": 0.62, "unenhanced_sommerfeld_coefficient_mJ_per_K2_per_mol_of_atoms": 1.45, "density_g_per_cm3": 14.05, "volume_Å3_per_atom": 15.3, "magnetic_order": "ferromagnetic", "kind_of_order_is_decided_in_this_method": false, "net_moment_μB_per_formula_unit": 1.09, "formation_energy_with_spin_orbit_eV_per_atom": -0.42, "band_gap_with_spin_orbit_eV": 0.0, "states_at_fermi_level_with_spin_orbit_per_eV_per_atom": 0.62, "dimensions_of_bonding": 3, "is_polar": false, "nearest_neighbours_Å": {"Ta–Ru": 2.63, "Ru–Zn": 2.69}, "neighbours": {"Ta1": "8 Ru (4 at 2.72 and 4 at 2.73 Å) and 6 Ta (1 at 3.14, 4 at 3.16 and 1 at 3.20 Å)", "Ta2": "8 Ru (4 at 2.63 and 4 at 2.77 Å), 1 Zn at 2.89 Å and 5 Ta (4 at 3.16 and 1 at 3.20 Å)", "Ru1": "8 Ta at 2.73 Å and 6 Ru (2 at 3.13 and 4 at 3.16 Å)", "Ru2": "8 Ta (4 at 2.72 and 4 at 2.77 Å) and 6 Ru (1 at 3.03, 1 at 3.13 and 4 at 3.16 Å)", "Ru3": "4 Ta at 2.63 Å, 4 Zn at 2.69 Å and 6 Ru (1 at 3.00, 1 at 3.03 and 4 at 3.16 Å)", "Zn": "8 Ru at 2.69 Å, 2 Ta at 2.89 Å and 4 Zn at 3.16 Å"}, "lowest_mixture_of_other_formulas": [{"formula": "Ta3Ru4Zn", "space_group": "P4/mmm", "share_of_atoms": 0.8, "formation_energy_eV_per_atom": -0.464, "structure_is_by_analogy": true}, {"formula": "TaRu", "space_group": "P2/m", "share_of_atoms": 0.2, "formation_energy_eV_per_atom": -0.429, "structure_is_from": "our own calculations"}], "energy_above_that_mixture_meV_per_atom": 46}, "structure": {"cell": {"a": 3.16, "c": 15.322}, "sites": [["Ta", "2g", 0, 0, 0.1023], ["Ta", "2g", 0, 0, 0.3114], ["Ru", "1c", 0.5, 0.5, 0], ["Ru", "2h", 0.5, 0.5, 0.204], ["Ru", "2h", 0.5, 0.5, 0.402], ["Zn", "1b", 0, 0, 0.5]], "relaxed_in": "r²SCAN", "before_relaxation": {"source": "a calculated one from the Open Quantum Materials Database", "space_group": "P4/mmm", "cell": {"a": 3.184, "c": 15.368}, "sites": [["Ta", "2g", 0, 0, 0.1024], ["Ta", "2g", 0, 0, 0.3104], ["Ru", "1c", 0.5, 0.5, 0], ["Ru", "2h", 0.5, 0.5, 0.2027], ["Ru", "2h", 0.5, 0.5, 0.4015], ["Zn", "1b", 0, 0, 0.5]]}}, "notes_on_the_results": {"notes": ["The magnetic order is undecided, since the lowest states are too close to rank with confidence. DFT often gives a metal weak moments that the real one lacks, so this one's may not be real."]}, "run_times": {"relaxation_and_ground_state": ["The learned potential PET-MAD, first guess at the structure, which DFT may not use (10 atoms): 14 s on 4 vCPUs (AMD EPYC).", "r²SCAN single point, 8 runs (10 atoms): from 11 s (256 k-points, light settings) to 47 s (576 k-points, spin-polarised) on 4 vCPUs (AMD EPYC), summing to 3.3 min.", "r²SCAN single point, 8 runs (20 atoms, spin-polarised): from 12 s to 36 s (both of those: 128 k-points, light settings) on 16 vCPUs (AMD EPYC), summing to 3.2 min.", "r²SCAN relaxation, 2 runs (10 atoms, spin-polarised, 5 steps): 15 s (288 k-points) and 30 s (576 k-points) on 16 vCPUs (AMD EPYC).", "r²SCAN single point, 4 runs (spin-polarised, light settings): from 37 s (20 atoms, 128 k-points) to 4.8 min (40 atoms, 108 k-points) on 16 vCPUs (AMD EPYC), summing to 6.8 min.", "r²SCAN single point with band energies (10 atoms, 576 k-points, bands at 162 k-points, spin-polarised): 18 s on 16 vCPUs (AMD EPYC).", "r²SCAN single point with density of states (10 atoms, 162 k-points, 1,296-point k-mesh for the density of states, spin-polarised): 16 s on 16 vCPUs (AMD EPYC).", "r²SCAN+SOC single point with density of states (10 atoms, 162 k-points, 1,296-point k-mesh for the density of states): 47 s on 16 vCPUs (AMD EPYC).", "Together these used 3.5 vCPU-hours."]}}